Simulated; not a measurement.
{"formula": "Ba2Co2ClF7", "space_group": "P2_1/m", "property": "magnetic ground state among collinear orders", "method": {"name": "r²SCAN+U (U = 2.3 eV on Co)", "program": "dft", "known_error": "On oxides and halides with a U in our tests, it told rightly whether a magnet has a net moment or is an antiferromagnet in 158 of 184, missed measured ordered moments by 0.3 μB on average, and gave an order to 10 of 11 that really have none. Its competing phases and elements may have used one too. Put on one zero, their energies agreed within 0.13 meV per atom in nine of ten, but about one magnetic run in fifty ended in another state."}, "notes": ["The moments are spins alone, and a site's is that within a sphere whose radius is about 0.4 of its atom's shortest bond.", "A label such as Co1 counts that element's sites, in the structure's order.", "In our tests on five chlorides and bromides, the gap in r²SCAN with a U was up to 1.5 eV too narrow. We have tested no fluoride, whose gap may be several eV too narrow."], "caution": "Some of these results are doubtful; see the notes after them.", "structure": {"cell": {"a": 7.666, "b": 5.815, "c": 8.943, "beta": 106.96}, "sites": [["Ba", "2e", 0.1662, 0.25, 0.4109], ["Ba", "2e", 0.204, 0.25, 0.9275], ["Co", "2e", 0.6725, 0.25, 0.2664], ["Co", "2e", 0.6859, 0.25, 0.8266], ["Cl", "2e", 0.6212, 0.25, 0.5318], ["F", "2e", 0.7537, 0.25, 0.0672], ["F", "4f", 0.126, 0.5055, 0.159], ["F", "4f", 0.1396, 0.4997, 0.6545], ["F", "4f", 0.4927, 0.0023, 0.1669]], "relaxed_in": "r²SCAN+U (U = 2.3 eV on Co)", "starting_structure": "a measured one from the Crystallography Open Database"}, "values": {"magnetic_order": "ferrimagnetic", "kind_of_order_is_decided_in_this_method": true, "net_moment_μB_per_formula_unit": 0.0, "site_moments_μB": {"Co1": 2.61, "Co2": -2.6, "F2": -0.03, "F3": 0.03}, "list_of_orders": [{"order": "spins opposed in all of the Co1–Co2 pairs at 3.92 Å, all at 3.96 Å, all at 4.98 Å, all of the Co2–Co2 pairs at 5.71 Å and none of the Co1–Co2 pairs at 7.44 Å", "energy_meV_per_magnetic_atom": -26}, {"order": "the ground state's order (spins opposed in all of the Co1–Co2 pairs at 3.92 Å, all at 3.96 Å, all at 4.98 Å, none of the Co2–Co2 pairs at 5.71 Å and all of the Co1–Co2 pairs at 7.44 Å)", "energy_meV_per_magnetic_atom": -26}, {"order": "spins opposed in all of the Co1–Co2 pairs at 3.92 Å, none at 3.96 Å, all at 4.98 Å, all of the Co2–Co2 pairs at 5.71 Å and none of the Co1–Co2 pairs at 7.44 Å", "energy_meV_per_magnetic_atom": -21}, {"order": "parallel spins", "energy_meV_per_magnetic_atom": 0}]}, "ground_state": {"method": "r²SCAN+U", "program": "dft", "energy_above_hull_meV_per_atom": 0}, "notes_on_the_results": {"notes": ["By their coarse meshes of k-points, the list's energies can be several meV off.", "Its opposed Co moments are equal, as in an antiferromagnet, and it counts as ferrimagnetic only because no symmetry relates their sites. Spins are opposed in all of the Co1–Co2 pairs at 3.92 Å and in all at 3.96 Å. The pairs that Cl or F bridges at over 140° are Co–F–Co at 3.92 Å (153°) and 3.96 Å (149°), all opposed; and Co–Cl–Co at 4.98 Å (161°), all opposed.", "This is the lowest state found from 27 collinear starts. The list's distances and energies, per Co, are from rougher runs with fewer k-points, on the structure relaxed from parallel spins. With the full k-points, and relaxed only where that promised a gain, this state lies 26 meV per Co below parallel spins. Relaxing this order promised next to no gain, so its structure is the one to which the parallel start relaxed. The list leaves out further states, from −21 up.", "The electrons with a U may settle in several states, and this is the lowest that a search found in this cell."]}}